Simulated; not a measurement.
{"formula": "Sm3Sb5O12", "space_group": "I-43m", "property": "Bader charges", "method": {"name": "r²SCAN, with Bader's analysis of the density", "program": "our DFT code", "known_error": "In our tests on ten compounds of lanthanides with 4f in the core, our DFT code's charge on the lanthanide was 0.03 to 0.08 e higher than VASP's, and no other element's differed by more."}, "notes": ["A Bader charge is not an oxidation state: in a salt it's usually smaller, and in an alloy it also counts how the atoms share the space.", "Our own script averages the atoms' charges, and gives any maximum of the density on a bond between two like atoms of a non-metal or metalloid to those atoms.", "The values leave out spin–orbit coupling.", "The remaining notes are on the crystal's structure and ground state.", "Sm is calculated as trivalent, with its 4f electrons held in the core, so their moment and levels are left out. Its PAW file is pslibrary's, regenerated with an added f projector that was set by agreement with VASP.", "Sm's empty 4f level may really lie below the conduction band, and narrow the gap.", "The gap in r²SCAN is usually too narrow, unless a real 4f level lies inside it.", "The ground state's values with spin–orbit coupling are our DFT code's without it, plus the changes that VASP finds in r²SCAN, since our DFT code can't add it with our PAW files that hold 4f electrons in the core."], "values": {"mean_charges_e": {"Sm": 2.25, "Sb": 1.9, "O": -1.35}, "mean_basin_volumes_Å3": {"Sm": 15.2, "Sb": 22.2, "O": 14.2}}, "structure": {"cell": {"a": 10.941}, "sites": [["Sm", "12d", 0.25, 0.5, 0], ["Sb", "8c", 0.2447, 0.2447, 0.2447], ["Sb", "12e", 0.2811, 0, 0], ["O", "24g", 0.0986, 0.0986, 0.3931], ["O", "24g", 0.1388, 0.1388, 0.6636]], "relaxed_in": "r²SCAN", "starting_structure": "a calculated one from the Materials Project"}, "ground_state": {"method": "r²SCAN", "program": "our DFT code", "energy_above_hull_meV_per_atom": 0, "magnetic_order_without_4f_moments": "none"}, "run_times": {"this_property": ["Our DFT code, r²SCAN single point with Bader charges (40 atoms, 4×4×4 k-mesh): 79 s on 4 vCPUs (AMD EPYC)."]}}